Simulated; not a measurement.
{"formula": "Ba2InZrSe5", "space_group": "Cmc2_1", "property": "magnetic moments under pressure", "method": {"name": "r²SCAN+rVV10, from cells of slightly less and more volume with the shape and atoms relaxed, at 0 K", "program": "dft", "known_error": "In our tests of r²SCAN on three strongly magnetic metals, the net moment's fall with pressure was within 12% of the measured one in two of them, but three times too small in YFe₂, and in 29 crystals whose d ln m/d ln V was 1 or more, another meta-GGA found no magnetic order in half, and typically differed by a factor of two in the rest."}, "notes": ["The remaining notes are on the crystal's structure and ground state.", "r²SCAN+rVV10 can give a metal moments that are too large, or that the real one lacks, and can choose the wrong order."], "structure": {"cell": {"a": 4.243, "b": 18.509, "c": 13.175}, "sites": [["Ba", "4a", 0, 0.1178, 0], ["Ba", "4a", 0, 0.1388, 0.3823], ["In", "4a", 0, 0.4507, 0.2464], ["Zr", "4a", 0, 0.2133, 0.6711], ["Se", "4a", 0, 0.0541, 0.6324], ["Se", "4a", 0, 0.2898, 0.039], ["Se", "4a", 0, 0.3121, 0.3142], ["Se", "4a", 0, 0.3536, 0.6861], ["Se", "4a", 0, 0.4929, 0.9206]], "relaxed_in": "r²SCAN+rVV10", "starting_structure": "a calculated one from the Alexandria database"}, "values": {"log_moment_slope_with_log_volume": 0.53, "hydrostatic_bulk_modulus_GPa": 41.4}, "ground_state": {"method": "r²SCAN+rVV10", "program": "dft", "energy_above_hull_meV_per_atom": 77, "magnetic_order": "antiferromagnetic"}, "notes_on_the_results": {"notes": ["With 2% less and more volume (steps of 0.02 in ln V), and the shape and atoms relaxed, in the same magnetic order, the pressure changes by +0.87 and −0.79 GPa, which is a bulk modulus of 41.4 GPa. Each 1% of volume changes a by 0.27%, b by 0.45% and c by 0.28%.", "The integral of the spin density's size, which is 0.08 μB per atom, changes by −1.11% when squeezed and by +1.03% when stretched, so d ln m/d ln V is 0.53."]}, "run_times": {"this_property": ["r²SCAN+rVV10 relaxation in a fixed cell, 7 runs (36 atoms, 84 k-points, spin-polarised): from 6.2 min (3 steps) to 10 min (6 steps) on 16 vCPUs (Intel Xeon), summing to 57 min."]}}